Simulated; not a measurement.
{"series": "A metal's adatom takes a ligand from the terrace and desorbs (the element that it takes: Br; the atoms of that element that it already has: 3; its other ligands, which are O atoms: 0; the atoms of that element on the cell's terrace: 1)", "what_changes": "the metal and its face", "about": "These values are gathered from the members' own records, and the series may have further members that aren't given here. A pair of members is compared in the methods that have both. The methods disagree on it if two put it in opposite orders, each by more than any stated margin, and it's otherwise too close to tell if one is within that margin. Signs are counted likewise. A percentage is null where the mean size is within the margin. Agreement between methods doesn't show that they're right.", "quantities": [{"quantity": "the reaction energy of the ligand's uptake, to the lowest adsorbed product found, in eV", "methods_and_checks": [{"for": ["Mo on Mo(110)", "Nb on Nb(110)", "Re on Re(0001)", "Ta on Ta(110)", "W on W(110)"], "about": "Plane-wave PAW DFT on slabs in the DFT code, with no zero-point terms. A learned potential proposed the structures, r²SCAN+rVV10 converged them, and any other method is a single point on those. This sort of step hasn't been checked against measurements. In a related check of 14 measured bonds of H, O, Cl and I atoms to metals, r²SCAN+rVV10 overbound by a mean 12% (28% in the four with a halogen), where RPBE erred by 5%. RPBE has no dispersion term, so can put a state that dispersion binds, as it does a large adsorbed molecule, far too high. The methods' agreement is therefore also counted without it."}, {"for": ["Ti on Ti(0001)"], "about": "Plane-wave PAW DFT on slabs in the DFT code, with no zero-point terms. A learned potential proposed the structures, r²SCAN+rVV10 converged them, and any other method is a single point on those. This sort of step hasn't been checked against measurements. In a related check of 14 measured bonds of H, O, Cl and I atoms to metals, r²SCAN+rVV10 overbound by a mean 12% (28% in the four with a halogen), where RPBE erred by 5%. The methods' agreement is therefore also counted without them."}], "members": [{"member": "Mo on Mo(110)", "note": "Its own record lists a doubt. It counts from a form of the surface 0.20 eV below the prepared one. One of its adsorbed product's ligands still sits in a hollow of the terrace.", "r²SCAN+rVV10": 0.37, "rev-vdW-DF2": 0.34, "RPBE": 0.36}, {"member": "Nb on Nb(110)", "note": "Its own record lists a doubt.", "r²SCAN+rVV10": 0.2, "rev-vdW-DF2": 0.22, "RPBE": 0.27}, {"member": "Re on Re(0001)", "note": "No minimum of the adsorbed product was found."}, {"member": "Ta on Ta(110)", "note": "Its own record lists a doubt. One of its adsorbed product's ligands still sits in a hollow of the terrace.", "r²SCAN+rVV10": 0.4, "rev-vdW-DF2": 0.31, "RPBE": 0.38}, {"member": "Ti on Ti(0001)", "note": "No minimum of the adsorbed product was found."}, {"member": "W on W(110)", "note": "Its own record lists a doubt. One of its adsorbed product's ligands still sits in a hollow of the terrace.", "r²SCAN+rVV10": 0.35, "rev-vdW-DF2": 0.42, "RPBE": 0.72}], "agreement": {"margin": 0.03, "all methods but RPBE": {"on_each_member's_sign": {"agree": 4, "disagree": 0}, "on_each_pair's_order": {"agree": 3, "disagree": 1, "too_close_to_tell": 2}}, "all methods": {"on_each_member's_sign": {"agree": 4, "disagree": 0}, "on_each_pair's_order": {"agree": 3, "disagree": 1, "too_close_to_tell": 2}}, "rev-vdW-DF2 against r²SCAN+rVV10": {"on_each_member's_sign": {"agree": 4, "disagree": 0}, "on_each_pair's_order": {"agree": 3, "disagree": 1, "too_close_to_tell": 2}, "mean_difference": -0.0075, "mean_absolute_difference_as_percent_of_the_mean_size": 15.9, "mean_absolute_difference_in_changes_between_members_as_percent_of_their_mean_size": 85.5}, "RPBE against r²SCAN+rVV10": {"on_each_member's_sign": {"agree": 4, "disagree": 0}, "on_each_pair's_order": {"agree": 3, "disagree": 1, "too_close_to_tell": 2}, "mean_difference": 0.102, "mean_absolute_difference_as_percent_of_the_mean_size": 35.6, "mean_absolute_difference_in_changes_between_members_as_percent_of_their_mean_size": 201.6}}}, {"quantity": "the desorption energy of the lowest adsorbed product found, in eV", "methods_and_checks": [{"for": ["Mo on Mo(110)", "Nb on Nb(110)", "Re on Re(0001)", "Ta on Ta(110)", "W on W(110)"], "about": "Plane-wave PAW DFT on slabs in the DFT code, with no zero-point terms. A learned potential proposed the structures, r²SCAN+rVV10 converged them, and any other method is a single point on those. This sort of step hasn't been checked against measurements. In a related check of 14 measured bonds of H, O, Cl and I atoms to metals, r²SCAN+rVV10 overbound by a mean 12% (28% in the four with a halogen), where RPBE erred by 5%. RPBE has no dispersion term, so can put a state that dispersion binds, as it does a large adsorbed molecule, far too high. The methods' agreement is therefore also counted without it."}, {"for": ["Ti on Ti(0001)"], "about": "Plane-wave PAW DFT on slabs in the DFT code, with no zero-point terms. A learned potential proposed the structures, r²SCAN+rVV10 converged them, and any other method is a single point on those. This sort of step hasn't been checked against measurements. In a related check of 14 measured bonds of H, O, Cl and I atoms to metals, r²SCAN+rVV10 overbound by a mean 12% (28% in the four with a halogen), where RPBE erred by 5%. The methods' agreement is therefore also counted without them."}], "members": [{"member": "Mo on Mo(110)", "note": "Its own record lists a doubt. One of its adsorbed product's ligands still sits in a hollow of the terrace.", "r²SCAN+rVV10": 6.64, "rev-vdW-DF2": 6.39, "RPBE": 4.06}, {"member": "Nb on Nb(110)", "note": "Its own record lists a doubt.", "r²SCAN+rVV10": 6.73, "rev-vdW-DF2": 6.07, "RPBE": 3.83}, {"member": "Re on Re(0001)", "note": "No minimum of the adsorbed product was found."}, {"member": "Ta on Ta(110)", "note": "Its own record lists a doubt. One of its adsorbed product's ligands still sits in a hollow of the terrace.", "r²SCAN+rVV10": 6.14, "rev-vdW-DF2": 5.46, "RPBE": 3.19}, {"member": "Ti on Ti(0001)", "note": "No minimum of the adsorbed product was found."}, {"member": "W on W(110)", "note": "Its own record lists a doubt. One of its adsorbed product's ligands still sits in a hollow of the terrace.", "r²SCAN+rVV10": 6.12, "rev-vdW-DF2": 5.82, "RPBE": 3.57}], "agreement": {"margin": 0.03, "all methods but RPBE": {"on_each_member's_sign": {"agree": 4, "disagree": 0}, "on_each_pair's_order": {"agree": 4, "disagree": 1, "too_close_to_tell": 1}}, "all methods": {"on_each_member's_sign": {"agree": 4, "disagree": 0}, "on_each_pair's_order": {"agree": 4, "disagree": 1, "too_close_to_tell": 1}}, "rev-vdW-DF2 against r²SCAN+rVV10": {"on_each_member's_sign": {"agree": 4, "disagree": 0}, "on_each_pair's_order": {"agree": 4, "disagree": 1, "too_close_to_tell": 1}, "mean_difference": -0.472, "mean_absolute_difference_as_percent_of_the_mean_size": 7.4, "mean_absolute_difference_in_changes_between_members_as_percent_of_their_mean_size": 70.8}, "RPBE against r²SCAN+rVV10": {"on_each_member's_sign": {"agree": 4, "disagree": 0}, "on_each_pair's_order": {"agree": 4, "disagree": 1, "too_close_to_tell": 1}, "mean_difference": -2.75, "mean_absolute_difference_as_percent_of_the_mean_size": 42.8, "mean_absolute_difference_in_changes_between_members_as_percent_of_their_mean_size": 65.2}}}, {"quantity": "the reaction energy, to the product in the gas, in eV", "methods_and_checks": [{"for": ["Mo on Mo(110)", "Nb on Nb(110)", "Re on Re(0001)", "Ta on Ta(110)", "W on W(110)"], "about": "Plane-wave PAW DFT on slabs in the DFT code, with no zero-point terms. A learned potential proposed the structures, r²SCAN+rVV10 converged them, and any other method is a single point on those. This sort of step hasn't been checked against measurements. In a related check of 14 measured bonds of H, O, Cl and I atoms to metals, r²SCAN+rVV10 overbound by a mean 12% (28% in the four with a halogen), where RPBE erred by 5%. RPBE has no dispersion term, so can put a state that dispersion binds, as it does a large adsorbed molecule, far too high. The methods' agreement is therefore also counted without it."}, {"for": ["Ti on Ti(0001)"], "about": "Plane-wave PAW DFT on slabs in the DFT code, with no zero-point terms. A learned potential proposed the structures, r²SCAN+rVV10 converged them, and any other method is a single point on those. This sort of step hasn't been checked against measurements. In a related check of 14 measured bonds of H, O, Cl and I atoms to metals, r²SCAN+rVV10 overbound by a mean 12% (28% in the four with a halogen), where RPBE erred by 5%. The methods' agreement is therefore also counted without them."}], "members": [{"member": "Mo on Mo(110)", "note": "Its own record lists a doubt. It counts from a form of the surface 0.20 eV below the prepared one. One of its adsorbed product's ligands still sits in a hollow of the terrace.", "r²SCAN+rVV10": 7.01, "rev-vdW-DF2": 6.73, "RPBE": 4.42}, {"member": "Nb on Nb(110)", "note": "Its own record lists a doubt.", "r²SCAN+rVV10": 6.93, "rev-vdW-DF2": 6.28, "RPBE": 4.1}, {"member": "Re on Re(0001)", "note": "Its value was withheld."}, {"member": "Ta on Ta(110)", "note": "Its own record lists a doubt. One of its adsorbed product's ligands still sits in a hollow of the terrace.", "r²SCAN+rVV10": 6.54, "rev-vdW-DF2": 5.77, "RPBE": 3.57}, {"member": "Ti on Ti(0001)", "note": "Its value was withheld."}, {"member": "W on W(110)", "note": "Its own record lists a doubt. One of its adsorbed product's ligands still sits in a hollow of the terrace.", "r²SCAN+rVV10": 6.47, "rev-vdW-DF2": 6.23, "RPBE": 4.3}], "agreement": {"margin": 0.03, "all methods but RPBE": {"on_each_member's_sign": {"agree": 4, "disagree": 0}, "on_each_pair's_order": {"agree": 5, "disagree": 1}}, "all methods": {"on_each_member's_sign": {"agree": 4, "disagree": 0}, "on_each_pair's_order": {"agree": 4, "disagree": 2}}, "rev-vdW-DF2 against r²SCAN+rVV10": {"on_each_member's_sign": {"agree": 4, "disagree": 0}, "on_each_pair's_order": {"agree": 5, "disagree": 1}, "mean_difference": -0.485, "mean_absolute_difference_as_percent_of_the_mean_size": 7.2, "mean_absolute_difference_in_changes_between_members_as_percent_of_their_mean_size": 97.5}, "RPBE against r²SCAN+rVV10": {"on_each_member's_sign": {"agree": 4, "disagree": 0}, "on_each_pair's_order": {"agree": 4, "disagree": 2}, "mean_difference": -2.64, "mean_absolute_difference_as_percent_of_the_mean_size": 39.2, "mean_absolute_difference_in_changes_between_members_as_percent_of_their_mean_size": 131.3}}}]}